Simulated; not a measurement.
{"formula": "Y2Ti2O7", "space_group": "Fd-3m", "property": "band gap", "method": {"name": "HSE06, without phonons or spin–orbit coupling, but for the values that name the coupling", "program": "dft", "known_error": "In our tests on 35 oxides of early transition metals to which it gave over 4 eV, HSE06's gap was always wider than the measured one, mostly an edge of absorption, by 1.0 eV on average."}, "notes": ["The remaining notes are on the crystal's structure and ground state.", "A real form can lie above another if it is made at high pressure or temperature. DFT can also misrank two forms, as r²SCAN puts rutile above anatase, and hcp Co above bcc."], "values": {"band_gap_eV": 4.5, "gap_type": "indirect, but nearly direct", "valence_top_at": "X", "conduction_bottom_at": "Γ", "least_direct_gap_eV": 4.51, "least_direct_gap_at": "Γ", "band_gap_with_spin_orbit_eV": 4.5}, "structure": {"origin_choice": 2, "cell": {"a": 10.095}, "sites": [["Y", "16c", 0, 0, 0], ["Ti", "16d", 0.5, 0.5, 0.5], ["O", "8a", 0.125, 0.125, 0.125], ["O", "48f", 0.4204, 0.125, 0.125]], "relaxed_in": "r²SCAN", "starting_structure": "a measured one from the Crystallography Open Database"}, "ground_state": {"method": "r²SCAN", "program": "dft", "energy_above_hull_meV_per_atom": 9, "band_gap_eV": 3.28, "magnetic_order": "none"}, "notes_on_the_results": {"notes": ["Spin–orbit coupling doesn't change the gap in r²SCAN on this structure, and so is taken not to change HSE06's.", "The remaining notes are on the crystal's structure and ground state.", "The crystal lies 9 meV per atom above another structure of this formula, one built by analogy with a form of Nd₂Ti₂O₇, in space group P2_1."]}, "run_times": {"this_property": ["HSE06 single point with band energies (22 atoms, 3×3×3 k-mesh, bands at 3 k-points): 31 s on 16 vCPUs (AMD EPYC).", "r²SCAN+SOC single point with band energies (22 atoms, 4×4×4 k-mesh, with a search for the band edges): 59 s on 16 vCPUs (AMD EPYC).", "Together these used 24 vCPU-minutes.", "Of these, the runs added for a study of the band edges with spin–orbit coupling used 16 vCPU-minutes."]}}